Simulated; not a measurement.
{"formula": "Nb3Co2Si", "space_group": "Fd-3m", "property": "orbital make-up of the electronic states", "method": {"name": "r²SCAN, with Löwdin's projections of the states", "program": "our DFT code", "known_error": "In our tests on 61 crystals, our DFT code and VASP agreed within 0.05 eV on a centre and 1 point on a share nine times in ten, but another choice of orbitals often changes a share by 10 to 60% of itself, and typically moves a centre by 0.1 eV, or by 0.3 for an early metal's d and 0.7 for a metal's p."}, "notes": ["Our DFT code projects the states on free atoms' orbitals, made orthogonal by Löwdin's method, and our own script averages over energy, so counts and shares are approximate.", "A shell's centre is the mean energy of the middle 80% of its filled states, over all its element's atoms, and its marks are the means around their 10% and 90% points. Its count includes its share of the bonds, so a formally empty shell has one too.", "Energies are from the Fermi level, and states are counted down to −12 eV, or −17 for Nb 4d and Si 3p. A shell may have gaps between its marks, so its centre is a mean and needn't be a level. Weight in a distant band can pull a mark far out, and the centre too.", "Densities of states are of both spins, and are converged to about 5%, except beside narrow peaks and in dips. Those at the Fermi level are averaged over about 0.1 eV, so beside a steep edge they take in its tail.", "The rest of the states lies in shells that aren't named, such as most elements' outer s, or in no orbital, as between the atoms. Most metals' empty p shells aren't projected on, so their neighbours' counts and shares take in part of that weight.", "The remaining notes are on the crystal's structure and ground state.", "r²SCAN puts the magnetic metals Cr, Fe and Co too low in energy beside many of their compounds, so one that has been made can seem unstable, most of all where that element is among its competing phases.", "r²SCAN can give a metal moments that are too large, or that the real one lacks, and can choose the wrong order."], "structure": {"origin_choice": 2, "cell": {"a": 11.143}, "sites": [["Nb", "48f", 0.4234, 0.125, 0.125], ["Co", "32e", 0.2057, 0.2057, 0.2057], ["Si", "16c", 0, 0, 0]], "relaxed_in": "r²SCAN", "starting_structure": "a calculated one from the Materials Project"}, "values": {"filled_shells": {"Nb 4d": {"electrons_per_atom": 4.3, "centre_eV": -2.26, "lower_mark_eV": -4.7, "upper_mark_eV": -0.5}, "Co 3d": {"electrons_per_atom": 7.8, "centre_eV": -2.47, "lower_mark_eV": -4.4, "upper_mark_eV": -0.8}, "Si 3p": {"electrons_per_atom": 3.1, "centre_eV": -4.3, "lower_mark_eV": -6.3, "upper_mark_eV": -1.2}}, "states_at_the_fermi_level_per_eV_per_atom": 0.75, "mean_states_per_eV_per_atom_in_ranges_from_the_fermi_level": {"−1.5 to 0 eV": 1.02, "−0.3 to 0 eV": 0.69, "0 to 0.3 eV": 0.94, "0 to 1.5 eV": 0.86}, "shares_at_the_fermi_level_percent": {"Nb 4d": 60, "Co 3d": 33, "Si 3p": 3, "the rest": 4}, "states_at_the_fermi_level_per_eV_per_atom_of_its_element": {"Nb 4d": 0.9, "Co 3d": 0.74, "Si 3p": 0.12}}, "ground_state": {"method": "r²SCAN", "program": "our DFT code", "energy_above_hull_meV_per_atom": 64, "magnetic_order": "ferromagnetic"}, "notes_on_the_results": {"notes": ["Within 1.5 eV of the Fermi level the density of states, per eV and atom and averaged over about 0.1 eV, is highest (1.50) at −0.85 eV. Within 1.5 eV of the Fermi level it is lowest (0.56) at +1.45 eV."]}, "run_times": {"this_property": ["Our DFT code, r²SCAN single point with density of states (24 atoms, 6×6×6 k-mesh, 10×10×10 k-mesh for the density of states, spin-polarised): 72 s on 16 vCPUs (AMD EPYC)."]}}